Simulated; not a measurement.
{"formula": "Hf2TiS6", "space_group": "C2/m", "property": "point defect", "of": {"defect": "Nb on Ti's site"}, "method": {"name": "HSE06 supercell at one k-point, with the atoms held where r²SCAN+rVV10 left them after a search in PBEsol, and corrected for its size", "program": "VASP 6.6.1, with our DFT code for the band gap and the permittivities, and pydefect 0.10.1 for the correction"}, "notes": ["Each charge's spin was chosen at a k-point that splits degenerate levels, and in PBEsol unless another came close there, so a higher one may be the true one. Only the nearest neighbours are listed, so longer bonds may be left out."], "caution": "Some of these results are doubtful; see the notes after them.", "values": {"host_band_gap_eV": 1.31, "stable_charges": [1, 0, -1], "transition_levels": [{"charges": "+1/0", "above_valence_band_eV": 0.89, "below_conduction_band_eV": 0.42}, {"charges": "0/-1", "above_valence_band_eV": 1.2, "below_conduction_band_eV": 0.11}]}, "structure": {"cell": {"a": 13.21, "b": 3.564, "c": 8.495, "beta": 105.65}, "sites": [["Hf", "4i", 0.3342, 0, 0.6719], ["Ti", "2a", 0, 0, 0], ["S", "4i", 0.0262, 0, 0.2949], ["S", "4i", 0.306, 0, 0.3623], ["S", "4i", 0.3689, 0, 0.9778]], "relaxed_in": "r²SCAN+rVV10", "starting_structure": "a calculated one from the Alexandria database"}, "ground_state": {"method": "r²SCAN+rVV10", "program": "our DFT code", "energy_above_hull_meV_per_atom": 14, "magnetic_order": "none"}, "notes_on_the_results": {"notes": ["Charges from +1 to −1 were calculated, in a supercell of 54 atoms whose images lie 10.7 Å apart. There, at one mean-value k-point, away from Γ, VASP relaxed eleven defect structures with PBEsol, and then, with r²SCAN+rVV10, the best at each charge that the defect held. A relaxation stops, often at its first step in the second functional, once it is predicted to gain under 4 meV more in the first or 8 meV in the second, and that gain is counted. One that runs out of steps may have up to 50 meV left. The size correction (after Kumagai and Oba) uses a static permittivity of 6 to over 200 by axis.", "VASP then ran HSE06 on four of the defect's structures and on the perfect cell, with the atoms held. Those are the states that were stable in r²SCAN or might become so, with any other spin that lay lowest in PBEsol but that neither of the two could hold, and the hybrid hasn't tested any other charge. The valence-band top is the perfect cell's highest level, moved by r²SCAN's step from its k-point to the true top, and the gap of 1.3 eV is HSE06's by our DFT code. These values leave out spin–orbit coupling, which hardly changes the ground state's gap.", "As the Fermi level rises through the gap, the defect's charge goes from +1 to 0, then −1. (+1/0) lies 0.89 eV above the valence-band top and 0.42 eV below the conduction-band bottom. (0/−1) lies 1.20 eV above the valence-band top and 0.11 eV below the conduction-band bottom.", "Counting from the valence-band top, the study from r²SCAN+rVV10's energies, in the same gap, has (+1/0) at 0.92 eV.", "At a charge of +1, it has 6 S at 2.46 to 2.51 Å, where Ti had 6 S at 2.45 Å. At a charge of 0, with one unpaired electron and 76% of the atoms' spin on one Nb, it has 6 S at 2.48 to 2.53 Å, where Ti had 6 S at 2.45 Å. At a charge of −1, with two unpaired electrons and 57% of the atoms' spin on one Nb, it has 6 S at 2.50 to 2.54 Å, where Ti had 6 S at 2.45 Å.", "Where Nb has a partly filled d or f shell, its levels are less sure, since its structures and spins come from semilocal functionals, and a hybrid too can misplace such a shell. At a charge of −1 the extra electrons spread widely from each of the search's usual starting structures that settled in PBEsol, whose conduction band lies too low. A DX centre isn't ruled out.", "The level (0/−1) lies so near the conduction-band bottom that the charge −1 may not be stable.", "The remaining notes are on the crystal's structure and ground state.", "At its size, the gap in r²SCAN+rVV10 is typically 20 to 40% too narrow, by our tests, and can be under half the real one."], "on_the_method": {"known_error": "Twenty donors' levels were 0.13 eV from measured ones on average, but the eight deeper than 0.1 eV were 0.3 off and the worst 1.2."}}, "run_times": {"this_property": ["Our DFT code, r²SCAN single point, 2 runs (9 atoms): 7 s (60 k-points) and 16 s (225 k-points) on 4 vCPUs (AMD EPYC).", "Our DFT code, r²SCAN single point with band energies (9 atoms, 120 k-points, bands at 206 k-points): 10 s on 16 vCPUs (AMD EPYC).", "Our DFT code, r²SCAN single point with band energies (9 atoms, 120 k-points, bands at 52 k-points): 15 s on 4 vCPUs (AMD EPYC).", "Our DFT code, HSE06 single point with band energies (9 atoms, 96 k-points, bands at 8 k-points): 60 min on 16 vCPUs (AMD EPYC).", "Our DFT code, r²SCAN single point with band energies (9 atoms, 135 k-points, bands at 4 k-points): 9 s on 4 vCPUs (AMD EPYC).", "Our DFT code, r²SCAN DFPT Γ-point phonons, permittivity and Born charges with their ground state (9 atoms, 225 k-points, further k-points of its own for the field's response): 67 s on 16 vCPUs (AMD EPYC).", "Our DFT code, r²SCAN DFPT Γ-point phonons with their ground state (9 atoms, 960 k-points): 1.7 min on 16 vCPUs (AMD EPYC).", "pydefect, finite-size charge corrections, 20 runs: 2 to 4 s each on 4 vCPUs (Intel Xeon), summing to 53 s.", "Its runs, timed or not, include those on the perfect crystal, and the semilocal search for the defect's structures."]}}